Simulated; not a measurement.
{"formula": "Co2FeSnO6", "space_group": "R3", "property": "refractive index and optical absorption", "method": {"name": "r²SCAN+U by independent particles, moved to HSE06's gap, without excitons, local fields, phonons or spin–orbit coupling", "program": "dft", "known_error": "We have no test on magnets, and in our tests on 54 other crystals with direct gaps over 1.2 eV, it missed the refractive index measured below the gap by 3% on average."}, "notes": ["In a magnet one shift for all transitions is crude, and those within an ion's own shell, which colour many such crystals, are missing.", "The onsets share the error of HSE06's gap. In our tests on 44 magnetic insulators of 3d metals, HSE06 missed the measured gap, mostly an edge of absorption, by 0.7 eV on average, and was usually too wide.", "Coordinates of k are in the reciprocal axes of the conventional cell.", "The remaining notes are on the crystal's structure and ground state.", "In our tests on oxides, the gap in r²SCAN with a U missed measured ones by 0.5 eV on average, and was about as often too wide as too narrow.", "r²SCAN+U can choose the wrong magnetic order, or give one to a crystal that really has none."], "structure": {"cell": {"a": 5.094, "c": 13.772}, "sites": [["Co", "3a", 0, 0, 0], ["Co", "3a", 0, 0, 0.4843], ["Fe", "3a", 0, 0, 0.6951], ["Sn", "3a", 0, 0, 0.2019], ["O", "9b", 0.0125, 0.3677, 0.2622], ["O", "9b", 0.0435, 0.6731, 0.7565]], "relaxed_in": "r²SCAN+U (U = 2.3 eV on Co and 2.5 eV on Fe)", "starting_structure": "a calculated one from the Alexandria database"}, "values": {"refractive_index_at_long_wavelengths": 2.27, "electronic_permittivity": 5.14, "refractive_index_at_589_nm": 2.38, "refractive_index_at_589_nm_by_polarisation": {"across c": 2.4, "along c": 2.35}, "birefringence_at_long_wavelengths": 0.043, "birefringence_at_589_nm": 0.05, "abbe_number": 13, "onset_of_direct_absorption_at_1_per_μm_eV": 3.32, "onset_above_band_gap_eV": 0.31, "onset_of_direct_absorption_at_10_per_μm_eV": 3.67, "direct_absorption_at_589_nm_per_μm": 0, "efficiency_of_an_ideal_solar_cell_0.5_μm_thick_by_direct_absorption_percent": 1.9}, "ground_state": {"method": "r²SCAN+U", "program": "dft", "energy_above_hull_meV_per_atom": 84, "magnetic_order": "ferrimagnetic"}, "notes_on_the_results": {"notes": ["Every transition is moved up by 0.97 eV, which makes the least direct gap 3.32 eV, as in HSE06. The band gap in HSE06 is 3.00 eV, and without a phonon or the flip of a spin nothing is absorbed between the two.", "The transition across r²SCAN+U's least direct gap, at a point near k = (0.28, 0.28, 0.2), is weak: its Kane energy 2|p|²/m is 0.12 eV, as a mean over polarisations (0.13 across c and 0.10 along c). The first transition at that point whose mean Kane energy is 1 eV or more lies 2.83 eV higher.", "The polarisations' onsets lie close together: their spread, from where one reaches 1 per μm to where all do, is 0.01 eV.", "Up to 10 eV, the mean ε₂, smoothed by 0.1 eV, has peaks of 4.8 at 4.0 eV, 6.0 at 5.8 eV and 2.3 at 9.3 eV.", "Sunlight (AM1.5G) offers 1.8 mA/cm² above the band gap of 3.00 eV, of which a film 500 nm thick on a mirror, with no reflection at its front, absorbs 0.8 by direct transitions. With only the radiative loss of a perfect absorber with that gap, a film's efficiency would be 1.9%."]}, "run_times": {"this_property": ["HSE06 single point with band energies (10 atoms, 4×4×4 k-mesh, bands at 3 k-points, spin-polarised): 41 s on 16 vCPUs (AMD EPYC).", "r²SCAN+U single point with independent-particle optics (10 atoms, 432 k-points, 92 bands, k·p interpolation between the k-points, spin-polarised): 45 s on 16 vCPUs (AMD EPYC).", "r²SCAN+U single point with independent-particle optics (10 atoms, 432 k-points, 1 k-point for the optics, 29 empty bands, spin-polarised): 47 s on 16 vCPUs (AMD EPYC).", "Together these used 35 vCPU-minutes."]}}